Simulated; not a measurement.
{"material": "amorphous In₆₃Zn₃₇ oxide", "family": "amorphous oxide semiconductors", "design": {"base": "In", "second": "Zn", "second_percent": 37, "third": null, "third_percent": 0, "fourth": null, "fourth_percent": 0}, "nominal_atomic_percent": {"In": 27.21, "O": 56.8, "Zn": 15.98}, "method": "One cell of this glass, which learned potentials quenched from the melt and DFT then relaxed. One cell's values scatter about the glass's. Springs kept the hot anions from pairing. So fast a quench leaves more disorder than a real glass has, and the composition may really crystallise or unmix. VASP then calculated the cells in r²SCAN+rVV10 at one k-point, without spin. A cell counts as relaxed if no force is over 0.15 eV/Å. A learned potential proposes how the ions follow a strain or a field, and directions in which it slides are pinned. That can leave one cell's modulus a fifth too high. The moduli are Voigt's averages, an upper bound. Neighbours are counted within 1.32 times the cation's usual distance to its three nearest anions, and their means are over the cations. The mean bond length averages each kind of bond's median. The formation energy is from the elements' crystals and molecules, whose runs had their own cutoff and k-meshes, with no correction. The electrons' responses are plain r²SCAN's. The spectrum is of independent electrons on a finer mesh, with the empty bands raised by HSE06's shift. Tauc's line is fitted where α is 30,000 to 200,000 per cm, and no gap is given where it ends well below the cells' lowest transitions. The index is at 633 nm, from ε∞ in a finite field, with that spectrum's dispersion.", "check_against_measurements": {"summary": "Against measurements on dense films and bulk glasses of oxides and oxynitrides, this method's mean error, and its root-mean-square error in a change, were: density 1% low and 5% (45 cases); Young's modulus 18% low and 21% (29 cases); index 1% high and 3% (34 cases); dielectric constant κ 3% low and 37% (76 cases); Tauc gap 13% low and 23% (31 cases, and 1 with no value). Over amorphous materials of all sorts, they were 1% high and 2% for 50 bond lengths, and 1% high and 13% for 53 coordination numbers. No formation energy or thermal conductivity was compared.", "properties": {"density": {"bar": "met", "least_change_taken_as_resolved": "12%"}, "Young's modulus": {"bar": "missed, with an error in a change of 21% (23% among films), against a bar of 11% and 64% for predicting no change", "least_change_taken_as_resolved": "26%"}, "refractive index": {"bar": "missed, with an error in a change of 4.1% among films, against a bar of 3.5% and 19% for predicting no change", "least_change_taken_as_resolved": "7%"}, "dielectric constant κ": {"bar": "missed, with an error in a change of 37% (45% among films), against a bar of 15% and 90% for predicting no change", "least_change_taken_as_resolved": "57%"}, "mean bond length": {"bar": "missed, with an error in a change of 2.7% among films, against a bar of 2% and 22% for predicting no change", "least_change_taken_as_resolved": "4%"}, "mean coordination number": {"bar": "missed, with an error in a change of 13% (15% among films), against a bar of 10% and 69% for predicting no change", "least_change_taken_as_resolved": "17%"}}}, "atoms_in_the_cell": {"In": 26, "O": 55, "Zn": 16}, "density_g_per_cm3": 6.558, "youngs_modulus_gpa": 93.403, "mean_coordination": 5.119, "mean_bond_length_angstrom": 2.113, "formation_energy_ev_per_atom": -1.682, "bulk_modulus_gpa": 92.643, "shear_modulus_gpa": 35.062, "failures": [], "structure_from_the_learned_potential": {"cubic_cell_side_angstrom": 10.815, "positions_angstrom": {"In": [[2.345, 6.62, 2.022], [10.269, 8.968, 3.233], [8.281, 1.064, 3.858], [5.776, 2.925, 5.183], [7.561, 5.094, 9.143], [7.945, 10.071, 0.926], [9.386, 2.405, 6.769], [10.571, 1.675, 1.7], [5.107, 6.175, 4.137], [7.721, 6.893, 1.496], [4.86, 4.339, 0.848], [2.316, 3.819, 6.184], [7.494, 8.26, 8.51], [9.64, 0.006, 8.976], [10.101, 5.581, 7.163], [2.158, 9.567, 0.651], [7.615, 4.107, 2.91], [1.686, 8.537, 7.908], [10.69, 4.401, 3.846], [7.499, 2.174, 10.232], [6.751, 0.441, 7.127], [2.469, 2.288, 0.2], [10.183, 5.108, 0.485], [2.657, 9.346, 4.291], [6.523, 9.109, 4.216], [2.124, 5.693, 9.417]], "O": [[8.658, 8.954, 4.709], [0.239, 3.832, 5.974], [9.278, 8.351, 1.56], [6.856, 10.541, 2.75], [1.508, 5.804, 3.779], [8.35, 6.86, 7.255], [3.013, 9.541, 6.491], [3.515, 7.801, 0.608], [6.734, 5.027, 1.274], [0.387, 10.146, 7.631], [8.312, 9.85, 7.329], [8.605, 4.156, 7.556], [5.08, 7.027, 6.057], [5.091, 1.854, 6.96], [8.79, 6.495, 10.369], [3.189, 4.225, 10.453], [2.19, 1.748, 6.454], [0.252, 4.945, 8.987], [9.257, 2.835, 3.123], [6.43, 8.375, 0.696], [0.634, 8.932, 4.972], [1.108, 2.64, 3.337], [6.067, 6.584, 8.969], [5.507, 9.421, 8.653], [5.93, 3.581, 9.71], [1.073, 6.754, 7.017], [4.442, 8.405, 3.61], [3.314, 7.275, 8.674], [6.623, 4.75, 4.663], [0.526, 3.258, 0.511], [10.056, 0.921, 5.387], [4.04, 2.497, 1.632], [8.719, 9.214, 9.914], [4.082, 10.447, 0.98], [3.822, 3.645, 4.744], [9.145, 0.937, 0.154], [3.465, 4.505, 7.761], [6.337, 0.67, 0.145], [8.063, 1.457, 8.375], [1.566, 8.659, 2.493], [1.03, 6.348, 0.429], [1.34, 0.656, 0.761], [3.315, 1.312, 9.269], [7.56, 1.823, 5.66], [10.756, 1.758, 8.387], [4.123, 5.59, 2.411], [6.972, 7.154, 3.581], [6.422, 2.314, 3.17], [9.295, 5.411, 2.354], [8.765, 3.777, 10.378], [2.906, 0.592, 4.162], [9.836, 6.015, 5.038], [0.946, 8.866, 9.924], [5.608, 10.187, 5.729], [9.678, 0.059, 2.671]], "Zn": [[0.777, 6.978, 5.11], [4.744, 8.764, 6.879], [3.061, 2.525, 3.318], [4.843, 7.813, 9.977], [4.769, 0.001, 9.955], [8.187, 6.968, 5.253], [9.882, 9.85, 6.086], [1.045, 1.321, 4.848], [10.461, 3.173, 9.521], [1.659, 0.873, 8.065], [4.841, 8.773, 1.734], [10.189, 7.978, 10.598], [4.423, 2.919, 8.559], [5.413, 1.026, 1.917], [3.78, 0.635, 6.004], [4.622, 6.065, 7.627]]}}, "structure_relaxed_by_dft": {"cubic_cell_side_angstrom": 10.754, "positions_angstrom": {"In": [[2.326, 6.571, 2.014], [10.182, 8.861, 3.236], [8.228, 0.999, 3.871], [5.798, 2.929, 5.216], [7.519, 5.055, 9.062], [7.907, 10.022, 0.945], [9.339, 2.362, 6.735], [10.511, 1.66, 1.719], [5.036, 6.062, 4.12], [7.648, 6.841, 1.469], [4.831, 4.323, 0.782], [2.305, 3.865, 6.103], [7.483, 8.196, 8.489], [9.63, 0.0, 8.949], [10.029, 5.529, 7.115], [2.131, 9.504, 0.642], [7.571, 4.059, 2.881], [1.677, 8.512, 7.839], [10.617, 4.376, 3.822], [7.453, 2.168, 10.195], [6.694, 0.393, 7.155], [2.445, 2.279, 0.198], [10.126, 5.097, 0.466], [2.621, 9.32, 4.251], [6.443, 9.012, 4.216], [2.103, 5.7, 9.312]], "O": [[8.563, 8.879, 4.678], [0.226, 3.809, 5.943], [9.206, 8.273, 1.555], [6.784, 10.449, 2.751], [1.55, 5.737, 3.795], [8.286, 6.789, 7.212], [2.993, 9.503, 6.435], [3.476, 7.749, 0.61], [6.703, 4.971, 1.242], [0.406, 10.12, 7.567], [8.288, 9.77, 7.303], [8.512, 4.107, 7.468], [5.122, 7.003, 6.0], [5.08, 1.867, 6.939], [8.713, 6.474, 10.277], [3.137, 4.22, 10.367], [2.224, 1.796, 6.387], [0.225, 4.921, 8.945], [9.198, 2.781, 3.129], [6.363, 8.327, 0.662], [0.626, 8.868, 4.966], [1.128, 2.659, 3.324], [6.032, 6.555, 8.928], [5.54, 9.451, 8.566], [5.89, 3.575, 9.637], [1.09, 6.686, 7.016], [4.366, 8.322, 3.6], [3.324, 7.3, 8.606], [6.662, 4.74, 4.675], [0.527, 3.257, 0.543], [10.018, 0.897, 5.342], [4.024, 2.501, 1.603], [8.671, 9.179, 9.885], [4.039, 10.39, 0.984], [3.877, 3.753, 4.718], [9.11, 0.95, 0.172], [3.433, 4.533, 7.701], [6.303, 0.671, 0.179], [8.029, 1.425, 8.358], [1.525, 8.596, 2.481], [1.012, 6.355, 0.411], [1.319, 0.646, 0.757], [3.295, 1.307, 9.214], [7.523, 1.759, 5.664], [10.72, 1.759, 8.331], [4.101, 5.536, 2.358], [6.879, 7.079, 3.514], [6.365, 2.296, 3.195], [9.248, 5.369, 2.341], [8.717, 3.763, 10.318], [2.923, 0.618, 4.099], [9.782, 6.003, 4.99], [0.922, 8.845, 9.839], [5.558, 10.155, 5.688], [9.613, 0.017, 2.652]], "Zn": [[0.794, 6.93, 5.099], [4.711, 8.719, 6.854], [3.088, 2.584, 3.306], [4.838, 7.758, 9.962], [4.748, 0.009, 9.911], [8.059, 6.827, 5.206], [9.816, 9.767, 6.046], [1.06, 1.326, 4.823], [10.415, 3.134, 9.493], [1.687, 0.895, 7.986], [4.805, 8.726, 1.747], [10.141, 7.922, 10.541], [4.378, 2.933, 8.496], [5.353, 1.007, 1.949], [3.797, 0.642, 5.951], [4.625, 6.057, 7.576]]}}, "run_times": ["melt and quench on the learned potential PET-MAD-S 1.6 (with VASP's single points, to correct its pressure), 5 runs (97 to 102 atoms): 2,543 to 3,936 s each on 16 vCPUs (AMD EPYC, Intel Xeon).", "r²SCAN+rVV10 relaxation in VASP, 6 runs (97 to 102 atoms): 654 to 4,864 s each on 16 vCPUs (AMD EPYC, Intel Xeon).", "r²SCAN response to a field in VASP, 4 runs (97 to 102 atoms): 2,581 to 3,951 s each on 16 vCPUs (AMD EPYC).", "r²SCAN+rVV10 force constants in VASP, 4 runs (97 to 102 atoms): 1,388 to 2,487 s each on 16 vCPUs (AMD EPYC).", "r²SCAN+rVV10 elastic constants in VASP, 6 runs (97 to 102 atoms): 2,499 to 3,416 s each on 16 vCPUs (AMD EPYC, Intel Xeon).", "HSE06 levels in VASP, 4 runs (97 to 102 atoms): 270 to 510 s each on 16 vCPUs (AMD EPYC).", "r²SCAN optical spectrum in VASP, 4 runs (97 to 102 atoms): 1,552 to 2,222 s each on 16 vCPUs (AMD EPYC, Intel Xeon).", "melt and quench on the learned potential PET-MAD-S 1.6 (97 atoms): 5,410 s on 16 vCPUs (Intel Xeon)."]}